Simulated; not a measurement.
{"series": "the passivants of one O vacancy (at O168, a vacancy of O) in a stack of amorphous HfO₂ on amorphous SiO₂, by the passivant", "what_changes": "the passivant", "about": "These values are gathered from the members' own records, and the series may have further members that aren't given here. A pair of members is compared in the methods that have both. The methods disagree on it if two put it in opposite orders, each by more than any stated margin, and it's otherwise too close to tell if one is within that margin. Signs are counted likewise. A percentage is null where the mean size is within the margin. Agreement between methods doesn't show that they're right.", "quantities": [{"quantity": "the binding energy against the free atoms or radicals, in eV, with the Fermi level at mid-gap in amorphous HfO₂", "methods_and_checks": ["Plane-wave PAW DFT, with waves that fade out about a cutoff of 510 eV and end at 561, the one k-point (¼, ¼, ¼) and 0.01 eV of Gaussian smearing. The meta-GGA r²SCAN and the screened hybrid HSE06 each relaxed all the atoms, at a fixed lattice. The learned potential PET-MAD proposed the forms. Each defect is in its lowest held charge, and a group such as OH is whole unless a note says otherwise. A layer's band edges are calculated apart, in the same functional on a k-mesh, and lined up by the potential at its inner atoms. They are the bulk material's, and lack a thin layer's confinement, though a monolayer's are those of the lone sheet. A crystal's have r²SCAN's shift from spin–orbit coupling, which nothing else has, and a glass's lie in the tails of its bands. Against 10 measured activation energies of H₂'s reaction with dangling bonds and of the H's loss, with zero-point terms, HSE06 was 0.35 eV off on average (16% of their size). That missed our marks, but beat predicting no change between like cases. The others' mean misses were: HISS 0.36 eV (17%), r²SCAN 0.39 eV (18%). At the Si and Ge of a channel, its barriers counted from H₂ in the gas were on average 0.33 eV too low (21%), and its energies to free an H atom 0.48 eV too high (18%). Some of the measured barriers count from H₂ dissolved in the oxide, which could move that first error by 0.1 eV (6%) either way. Those are all in Si, SiGe, SiC or SiO₂, and no other material's, passivant's or step's energy was checked. r²SCAN's anharmonic X–H stretches were on average 2.6% from 12 measured ones, some of them on free surfaces. That failed our check, as it did no better between like cases than predicting no change. Against 10 measured levels of dangling bonds at Si and SiC under SiO₂, HSE06 was 0.58 eV off on average (28% of the gap). That failed our check, as it did no better between like cases than predicting no change. On Si its +1/0 levels were on average 0.31 eV too low (28%), and its 0/−1 levels 0.13 eV too high (12%). On SiC those of a C adatom over a second-layer C, which may not be the measured centre, were 2.01 eV too high (62%). Against 46 measured levels of main-group defects in bulk crystals, placed in the middle of such stacks' channels, HSE06 gave a value for 43, and was 0.13 eV off on average (7% of the gap). That missed our marks, but beat predicting no change between like cases. Against 24 measured levels of transition metals placed likewise, HSE06 was 0.18 eV off on average (13% of the gap). That passed our check. Against 9 measured levels in insulators, which are less surely assigned, HSE06 gave a value for 7, and was 0.54 eV off on average (8% of the insulator's calculated gap), mostly too low. That missed our marks, but beat predicting no change between like cases. Against 36 measured valence offsets at insulators, HSE06 was 0.73 eV off on average (36% of their size), mostly too low. That missed our marks, but beat predicting no change between like cases. HSE06's isotropic hyperfine couplings were a median of 22% from 9 measured ones. That missed our marks, but beat predicting no change between like cases. For amorphous HfO₂ on amorphous SiO₂, the HSE06 barrier for holes from amorphous HfO₂ into amorphous SiO₂, as a mean over its interfaces, is 0.37 eV (36%) under the median of 2 laboratories' measurements."], "members": [{"member": "2 F", "HSE06": 9.23, "HISS": 9.53, "r²SCAN": 9.73}, {"member": "2 H", "note": "In HSE06's charge +4 the passivant has left the vacancy's neighbours, and bonds only to O165 and O216. That charge's energies and levels are those of the open vacancy with the passivant beside it. In HSE06's charge +3 the passivant has left the vacancy's neighbours, and bonds only to O165 and O216. That charge's energies and levels are those of the open vacancy with the passivant beside it. In HSE06's charge +2 the passivant has left the vacancy's neighbours, and bonds only to O165 and O216. That charge's energies and levels are those of the open vacancy with the passivant beside it. With the passivant: In charge +2 the atoms ended in different forms in HSE06 and r²SCAN, so part of their difference is one of structure.", "HSE06": 4.27, "HISS": 4.66, "r²SCAN": 4.47}, {"member": "F", "note": "At mid-gap HSE06 has the charge 0 when bare, and +1 with the passivant.", "HSE06": 4.26, "HISS": 4.65, "r²SCAN": 4.31}, {"member": "H", "note": "At mid-gap HSE06 has the charge 0 when bare, and +1 with the passivant. In HSE06's charge +3 the passivant has left the vacancy's neighbours, and bonds only to O111. That charge's energies and levels are those of the open vacancy with the passivant beside it. In HSE06's charge +2 the passivant has left the vacancy's neighbours, and bonds only to O111. That charge's energies and levels are those of the open vacancy with the passivant beside it. In HSE06's charge −1 the passivant has left the defect's own atoms, and bonds to Si134.", "HSE06": 1.88, "HISS": 2.12, "r²SCAN": 1.76}, {"member": "NH", "HSE06": 4.66, "HISS": 4.74, "r²SCAN": 4.78}], "agreement": {"margin": 0.05, "all methods": {"on_each_member's_sign": {"agree": 5, "disagree": 0}, "on_each_pair's_order": {"agree": 9, "disagree": 0, "too_close_to_tell": 1}}, "HISS against HSE06": {"on_each_member's_sign": {"agree": 5, "disagree": 0}, "on_each_pair's_order": {"agree": 9, "disagree": 0, "too_close_to_tell": 1}, "mean_difference": 0.28, "mean_absolute_difference_as_percent_of_the_mean_size": 5.8, "mean_absolute_difference_in_changes_between_members_as_percent_of_their_mean_size": 5.1}, "r²SCAN against HSE06": {"on_each_member's_sign": {"agree": 5, "disagree": 0}, "on_each_pair's_order": {"agree": 9, "disagree": 0, "too_close_to_tell": 1}, "mean_difference": 0.15, "mean_absolute_difference_as_percent_of_the_mean_size": 4.1, "mean_absolute_difference_in_changes_between_members_as_percent_of_their_mean_size": 9.2}}}, {"quantity": "the energy that passivation takes up, in eV, with atoms exchanged with their elements and the Fermi level at mid-gap in amorphous HfO₂"}, {"quantity": "the level +3/+2 with the passivant, in eV over the valence edge of amorphous HfO₂", "methods_and_checks": ["Plane-wave PAW DFT, with waves that fade out about a cutoff of 510 eV and end at 561, the one k-point (¼, ¼, ¼) and 0.01 eV of Gaussian smearing. The meta-GGA r²SCAN and the screened hybrid HSE06 each relaxed all the atoms, at a fixed lattice. The learned potential PET-MAD proposed the forms. Each defect is in its lowest held charge, and a group such as OH is whole unless a note says otherwise. A layer's band edges are calculated apart, in the same functional on a k-mesh, and lined up by the potential at its inner atoms. They are the bulk material's, and lack a thin layer's confinement, though a monolayer's are those of the lone sheet. A crystal's have r²SCAN's shift from spin–orbit coupling, which nothing else has, and a glass's lie in the tails of its bands. Against 10 measured activation energies of H₂'s reaction with dangling bonds and of the H's loss, with zero-point terms, HSE06 was 0.35 eV off on average (16% of their size). That missed our marks, but beat predicting no change between like cases. The others' mean misses were: HISS 0.36 eV (17%), r²SCAN 0.39 eV (18%). At the Si and Ge of a channel, its barriers counted from H₂ in the gas were on average 0.33 eV too low (21%), and its energies to free an H atom 0.48 eV too high (18%). Some of the measured barriers count from H₂ dissolved in the oxide, which could move that first error by 0.1 eV (6%) either way. Those are all in Si, SiGe, SiC or SiO₂, and no other material's, passivant's or step's energy was checked. r²SCAN's anharmonic X–H stretches were on average 2.6% from 12 measured ones, some of them on free surfaces. That failed our check, as it did no better between like cases than predicting no change. Against 10 measured levels of dangling bonds at Si and SiC under SiO₂, HSE06 was 0.58 eV off on average (28% of the gap). That failed our check, as it did no better between like cases than predicting no change. On Si its +1/0 levels were on average 0.31 eV too low (28%), and its 0/−1 levels 0.13 eV too high (12%). On SiC those of a C adatom over a second-layer C, which may not be the measured centre, were 2.01 eV too high (62%). Against 46 measured levels of main-group defects in bulk crystals, placed in the middle of such stacks' channels, HSE06 gave a value for 43, and was 0.13 eV off on average (7% of the gap). That missed our marks, but beat predicting no change between like cases. Against 24 measured levels of transition metals placed likewise, HSE06 was 0.18 eV off on average (13% of the gap). That passed our check. Against 9 measured levels in insulators, which are less surely assigned, HSE06 gave a value for 7, and was 0.54 eV off on average (8% of the insulator's calculated gap), mostly too low. That missed our marks, but beat predicting no change between like cases. Against 36 measured valence offsets at insulators, HSE06 was 0.73 eV off on average (36% of their size), mostly too low. That missed our marks, but beat predicting no change between like cases. HSE06's isotropic hyperfine couplings were a median of 22% from 9 measured ones. That missed our marks, but beat predicting no change between like cases. For amorphous HfO₂ on amorphous SiO₂, the HSE06 barrier for holes from amorphous HfO₂ into amorphous SiO₂, as a mean over its interfaces, is 0.37 eV (36%) under the median of 2 laboratories' measurements."], "members": [{"member": "2 H", "note": "In HSE06 these two charges are never the lowest together. In HSE06's charge +4 the passivant has left the vacancy's neighbours, and bonds only to O165 and O216. That charge's energies and levels are those of the open vacancy with the passivant beside it. In HSE06's charge +3 the passivant has left the vacancy's neighbours, and bonds only to O165 and O216. That charge's energies and levels are those of the open vacancy with the passivant beside it. In HSE06's charge +2 the passivant has left the vacancy's neighbours, and bonds only to O165 and O216. That charge's energies and levels are those of the open vacancy with the passivant beside it. With the passivant: In charge +2 the atoms ended in different forms in HSE06 and r²SCAN, so part of their difference is one of structure.", "HSE06": -0.81, "HISS": -0.41, "TASK": -1.19, "r²SCAN": -1.63}, {"member": "H", "note": "In HSE06 these two charges are never the lowest together. In HSE06's charge +3 the passivant has left the vacancy's neighbours, and bonds only to O111. That charge's energies and levels are those of the open vacancy with the passivant beside it. In HSE06's charge +2 the passivant has left the vacancy's neighbours, and bonds only to O111. That charge's energies and levels are those of the open vacancy with the passivant beside it. In HSE06's charge −1 the passivant has left the defect's own atoms, and bonds to Si134.", "HSE06": 2.29, "HISS": 2.81, "TASK": 1.81, "r²SCAN": 1.44}], "agreement": {"margin": 0.05, "HISS against HSE06": {"on_each_member's_sign": {"agree": 2, "disagree": 0}, "on_each_pair's_order": {"agree": 1, "disagree": 0}, "mean_difference": 0.46, "mean_absolute_difference_as_percent_of_the_mean_size": 29.7, "mean_absolute_difference_in_changes_between_members_as_percent_of_their_mean_size": 3.9}, "TASK against HSE06": {"on_each_member's_sign": {"agree": 2, "disagree": 0}, "on_each_pair's_order": {"agree": 1, "disagree": 0}, "mean_difference": -0.43, "mean_absolute_difference_as_percent_of_the_mean_size": 27.7, "mean_absolute_difference_in_changes_between_members_as_percent_of_their_mean_size": 3.2}, "r²SCAN against HSE06": {"on_each_member's_sign": {"agree": 2, "disagree": 0}, "on_each_pair's_order": {"agree": 1, "disagree": 0}, "mean_difference": -0.835, "mean_absolute_difference_as_percent_of_the_mean_size": 53.9, "mean_absolute_difference_in_changes_between_members_as_percent_of_their_mean_size": 1.0}}}, {"quantity": "the level +2/+1 with the passivant, in eV over the valence edge of amorphous HfO₂", "methods_and_checks": ["Plane-wave PAW DFT, with waves that fade out about a cutoff of 510 eV and end at 561, the one k-point (¼, ¼, ¼) and 0.01 eV of Gaussian smearing. The meta-GGA r²SCAN and the screened hybrid HSE06 each relaxed all the atoms, at a fixed lattice. The learned potential PET-MAD proposed the forms. Each defect is in its lowest held charge, and a group such as OH is whole unless a note says otherwise. A layer's band edges are calculated apart, in the same functional on a k-mesh, and lined up by the potential at its inner atoms. They are the bulk material's, and lack a thin layer's confinement, though a monolayer's are those of the lone sheet. A crystal's have r²SCAN's shift from spin–orbit coupling, which nothing else has, and a glass's lie in the tails of its bands. Against 10 measured activation energies of H₂'s reaction with dangling bonds and of the H's loss, with zero-point terms, HSE06 was 0.35 eV off on average (16% of their size). That missed our marks, but beat predicting no change between like cases. The others' mean misses were: HISS 0.36 eV (17%), r²SCAN 0.39 eV (18%). At the Si and Ge of a channel, its barriers counted from H₂ in the gas were on average 0.33 eV too low (21%), and its energies to free an H atom 0.48 eV too high (18%). Some of the measured barriers count from H₂ dissolved in the oxide, which could move that first error by 0.1 eV (6%) either way. Those are all in Si, SiGe, SiC or SiO₂, and no other material's, passivant's or step's energy was checked. r²SCAN's anharmonic X–H stretches were on average 2.6% from 12 measured ones, some of them on free surfaces. That failed our check, as it did no better between like cases than predicting no change. Against 10 measured levels of dangling bonds at Si and SiC under SiO₂, HSE06 was 0.58 eV off on average (28% of the gap). That failed our check, as it did no better between like cases than predicting no change. On Si its +1/0 levels were on average 0.31 eV too low (28%), and its 0/−1 levels 0.13 eV too high (12%). On SiC those of a C adatom over a second-layer C, which may not be the measured centre, were 2.01 eV too high (62%). Against 46 measured levels of main-group defects in bulk crystals, placed in the middle of such stacks' channels, HSE06 gave a value for 43, and was 0.13 eV off on average (7% of the gap). That missed our marks, but beat predicting no change between like cases. Against 24 measured levels of transition metals placed likewise, HSE06 was 0.18 eV off on average (13% of the gap). That passed our check. Against 9 measured levels in insulators, which are less surely assigned, HSE06 gave a value for 7, and was 0.54 eV off on average (8% of the insulator's calculated gap), mostly too low. That missed our marks, but beat predicting no change between like cases. Against 36 measured valence offsets at insulators, HSE06 was 0.73 eV off on average (36% of their size), mostly too low. That missed our marks, but beat predicting no change between like cases. HSE06's isotropic hyperfine couplings were a median of 22% from 9 measured ones. That missed our marks, but beat predicting no change between like cases. For amorphous HfO₂ on amorphous SiO₂, the HSE06 barrier for holes from amorphous HfO₂ into amorphous SiO₂, as a mean over its interfaces, is 0.37 eV (36%) under the median of 2 laboratories' measurements."], "members": [{"member": "2 H", "note": "In HSE06 these two charges are never the lowest together. In HSE06's charge +4 the passivant has left the vacancy's neighbours, and bonds only to O165 and O216. That charge's energies and levels are those of the open vacancy with the passivant beside it. In HSE06's charge +3 the passivant has left the vacancy's neighbours, and bonds only to O165 and O216. That charge's energies and levels are those of the open vacancy with the passivant beside it. In HSE06's charge +2 the passivant has left the vacancy's neighbours, and bonds only to O165 and O216. That charge's energies and levels are those of the open vacancy with the passivant beside it. With the passivant: In charge +2 the atoms ended in different forms in HSE06 and r²SCAN, so part of their difference is one of structure.", "HSE06": 4.99, "HISS": 5.59, "TASK": 4.17, "r²SCAN": 4.15}, {"member": "H", "note": "In HSE06 these two charges are never the lowest together. In HSE06's charge +3 the passivant has left the vacancy's neighbours, and bonds only to O111. That charge's energies and levels are those of the open vacancy with the passivant beside it. In HSE06's charge +2 the passivant has left the vacancy's neighbours, and bonds only to O111. That charge's energies and levels are those of the open vacancy with the passivant beside it. In HSE06's charge −1 the passivant has left the defect's own atoms, and bonds to Si134.", "HSE06": -0.88, "HISS": -0.5, "TASK": -1.87, "r²SCAN": -1.66}, {"member": "NH", "HSE06": 0.23, "HISS": 0.63, "TASK": -0.99}], "agreement": {"margin": 0.05, "HISS against HSE06": {"on_each_member's_sign": {"agree": 3, "disagree": 0}, "on_each_pair's_order": {"agree": 3, "disagree": 0}, "mean_difference": 0.46, "mean_absolute_difference_as_percent_of_the_mean_size": 22.6, "mean_absolute_difference_in_changes_between_members_as_percent_of_their_mean_size": 3.7}, "TASK against HSE06": {"on_each_member's_sign": {"agree": 2, "disagree": 1}, "on_each_pair's_order": {"agree": 3, "disagree": 0}, "mean_difference": -1.01, "mean_absolute_difference_as_percent_of_the_mean_size": 49.7, "mean_absolute_difference_in_changes_between_members_as_percent_of_their_mean_size": 6.8}, "r²SCAN against HSE06": {"on_each_member's_sign": {"agree": 2, "disagree": 0}, "on_each_pair's_order": {"agree": 1, "disagree": 0}, "mean_difference": -0.81, "mean_absolute_difference_as_percent_of_the_mean_size": 27.6, "mean_absolute_difference_in_changes_between_members_as_percent_of_their_mean_size": 1.0}}}, {"quantity": "the level +1/0 with the passivant, in eV over the valence edge of amorphous HfO₂", "methods_and_checks": ["Plane-wave PAW DFT, with waves that fade out about a cutoff of 510 eV and end at 561, the one k-point (¼, ¼, ¼) and 0.01 eV of Gaussian smearing. The meta-GGA r²SCAN and the screened hybrid HSE06 each relaxed all the atoms, at a fixed lattice. The learned potential PET-MAD proposed the forms. Each defect is in its lowest held charge, and a group such as OH is whole unless a note says otherwise. A layer's band edges are calculated apart, in the same functional on a k-mesh, and lined up by the potential at its inner atoms. They are the bulk material's, and lack a thin layer's confinement, though a monolayer's are those of the lone sheet. A crystal's have r²SCAN's shift from spin–orbit coupling, which nothing else has, and a glass's lie in the tails of its bands. Against 10 measured activation energies of H₂'s reaction with dangling bonds and of the H's loss, with zero-point terms, HSE06 was 0.35 eV off on average (16% of their size). That missed our marks, but beat predicting no change between like cases. The others' mean misses were: HISS 0.36 eV (17%), r²SCAN 0.39 eV (18%). At the Si and Ge of a channel, its barriers counted from H₂ in the gas were on average 0.33 eV too low (21%), and its energies to free an H atom 0.48 eV too high (18%). Some of the measured barriers count from H₂ dissolved in the oxide, which could move that first error by 0.1 eV (6%) either way. Those are all in Si, SiGe, SiC or SiO₂, and no other material's, passivant's or step's energy was checked. r²SCAN's anharmonic X–H stretches were on average 2.6% from 12 measured ones, some of them on free surfaces. That failed our check, as it did no better between like cases than predicting no change. Against 10 measured levels of dangling bonds at Si and SiC under SiO₂, HSE06 was 0.58 eV off on average (28% of the gap). That failed our check, as it did no better between like cases than predicting no change. On Si its +1/0 levels were on average 0.31 eV too low (28%), and its 0/−1 levels 0.13 eV too high (12%). On SiC those of a C adatom over a second-layer C, which may not be the measured centre, were 2.01 eV too high (62%). Against 46 measured levels of main-group defects in bulk crystals, placed in the middle of such stacks' channels, HSE06 gave a value for 43, and was 0.13 eV off on average (7% of the gap). That missed our marks, but beat predicting no change between like cases. Against 24 measured levels of transition metals placed likewise, HSE06 was 0.18 eV off on average (13% of the gap). That passed our check. Against 9 measured levels in insulators, which are less surely assigned, HSE06 gave a value for 7, and was 0.54 eV off on average (8% of the insulator's calculated gap), mostly too low. That missed our marks, but beat predicting no change between like cases. Against 36 measured valence offsets at insulators, HSE06 was 0.73 eV off on average (36% of their size), mostly too low. That missed our marks, but beat predicting no change between like cases. HSE06's isotropic hyperfine couplings were a median of 22% from 9 measured ones. That missed our marks, but beat predicting no change between like cases. For amorphous HfO₂ on amorphous SiO₂, the HSE06 barrier for holes from amorphous HfO₂ into amorphous SiO₂, as a mean over its interfaces, is 0.37 eV (36%) under the median of 2 laboratories' measurements."], "members": [{"member": "2 H", "note": "In HSE06 these two charges are never the lowest together. In HSE06's charge +4 the passivant has left the vacancy's neighbours, and bonds only to O165 and O216. That charge's energies and levels are those of the open vacancy with the passivant beside it. In HSE06's charge +3 the passivant has left the vacancy's neighbours, and bonds only to O165 and O216. That charge's energies and levels are those of the open vacancy with the passivant beside it. In HSE06's charge +2 the passivant has left the vacancy's neighbours, and bonds only to O165 and O216. That charge's energies and levels are those of the open vacancy with the passivant beside it. With the passivant: In charge +2 the atoms ended in different forms in HSE06 and r²SCAN, so part of their difference is one of structure.", "HSE06": 0.56, "HISS": 1.0, "TASK": -0.26, "r²SCAN": -0.21}, {"member": "F", "note": "In HSE06 these two charges are never the lowest together.", "HSE06": 4.52, "HISS": 5.19, "TASK": 4.2, "r²SCAN": 3.68}, {"member": "H", "note": "In HSE06 these two charges are never the lowest together. In HSE06's charge +3 the passivant has left the vacancy's neighbours, and bonds only to O111. That charge's energies and levels are those of the open vacancy with the passivant beside it. In HSE06's charge +2 the passivant has left the vacancy's neighbours, and bonds only to O111. That charge's energies and levels are those of the open vacancy with the passivant beside it. In HSE06's charge −1 the passivant has left the defect's own atoms, and bonds to Si134.", "HSE06": 4.42, "HISS": 5.04, "TASK": 4.32, "r²SCAN": 3.56}, {"member": "NH", "HSE06": 0.75, "HISS": 1.27, "TASK": -0.17, "r²SCAN": 0.13}], "agreement": {"margin": 0.05, "HISS against HSE06": {"on_each_member's_sign": {"agree": 4, "disagree": 0}, "on_each_pair's_order": {"agree": 6, "disagree": 0}, "mean_difference": 0.563, "mean_absolute_difference_as_percent_of_the_mean_size": 22.0, "mean_absolute_difference_in_changes_between_members_as_percent_of_their_mean_size": 5.1}, "TASK against HSE06": {"on_each_member's_sign": {"agree": 2, "disagree": 2}, "on_each_pair's_order": {"agree": 5, "disagree": 1}, "mean_difference": -0.54, "mean_absolute_difference_as_percent_of_the_mean_size": 21.1, "mean_absolute_difference_in_changes_between_members_as_percent_of_their_mean_size": 19.0}, "r²SCAN against HSE06": {"on_each_member's_sign": {"agree": 3, "disagree": 1}, "on_each_pair's_order": {"agree": 6, "disagree": 0}, "mean_difference": -0.772, "mean_absolute_difference_as_percent_of_the_mean_size": 30.1, "mean_absolute_difference_in_changes_between_members_as_percent_of_their_mean_size": 5.1}}}, {"quantity": "the level +1/−1 with the passivant, in eV over the valence edge of amorphous HfO₂", "methods_and_checks": ["Plane-wave PAW DFT, with waves that fade out about a cutoff of 510 eV and end at 561, the one k-point (¼, ¼, ¼) and 0.01 eV of Gaussian smearing. The meta-GGA r²SCAN and the screened hybrid HSE06 each relaxed all the atoms, at a fixed lattice. The learned potential PET-MAD proposed the forms. Each defect is in its lowest held charge, and a group such as OH is whole unless a note says otherwise. A layer's band edges are calculated apart, in the same functional on a k-mesh, and lined up by the potential at its inner atoms. They are the bulk material's, and lack a thin layer's confinement, though a monolayer's are those of the lone sheet. A crystal's have r²SCAN's shift from spin–orbit coupling, which nothing else has, and a glass's lie in the tails of its bands. Against 10 measured activation energies of H₂'s reaction with dangling bonds and of the H's loss, with zero-point terms, HSE06 was 0.35 eV off on average (16% of their size). That missed our marks, but beat predicting no change between like cases. The others' mean misses were: HISS 0.36 eV (17%), r²SCAN 0.39 eV (18%). At the Si and Ge of a channel, its barriers counted from H₂ in the gas were on average 0.33 eV too low (21%), and its energies to free an H atom 0.48 eV too high (18%). Some of the measured barriers count from H₂ dissolved in the oxide, which could move that first error by 0.1 eV (6%) either way. Those are all in Si, SiGe, SiC or SiO₂, and no other material's, passivant's or step's energy was checked. r²SCAN's anharmonic X–H stretches were on average 2.6% from 12 measured ones, some of them on free surfaces. That failed our check, as it did no better between like cases than predicting no change. Against 10 measured levels of dangling bonds at Si and SiC under SiO₂, HSE06 was 0.58 eV off on average (28% of the gap). That failed our check, as it did no better between like cases than predicting no change. On Si its +1/0 levels were on average 0.31 eV too low (28%), and its 0/−1 levels 0.13 eV too high (12%). On SiC those of a C adatom over a second-layer C, which may not be the measured centre, were 2.01 eV too high (62%). Against 46 measured levels of main-group defects in bulk crystals, placed in the middle of such stacks' channels, HSE06 gave a value for 43, and was 0.13 eV off on average (7% of the gap). That missed our marks, but beat predicting no change between like cases. Against 24 measured levels of transition metals placed likewise, HSE06 was 0.18 eV off on average (13% of the gap). That passed our check. Against 9 measured levels in insulators, which are less surely assigned, HSE06 gave a value for 7, and was 0.54 eV off on average (8% of the insulator's calculated gap), mostly too low. That missed our marks, but beat predicting no change between like cases. Against 36 measured valence offsets at insulators, HSE06 was 0.73 eV off on average (36% of their size), mostly too low. That missed our marks, but beat predicting no change between like cases. HSE06's isotropic hyperfine couplings were a median of 22% from 9 measured ones. That missed our marks, but beat predicting no change between like cases. For amorphous HfO₂ on amorphous SiO₂, the HSE06 barrier for holes from amorphous HfO₂ into amorphous SiO₂, as a mean over its interfaces, is 0.37 eV (36%) under the median of 2 laboratories' measurements."], "members": [{"member": "F", "HSE06": 4.08, "HISS": 4.78, "TASK": 3.68, "r²SCAN": 3.31}, {"member": "H", "note": "In HSE06's charge +3 the passivant has left the vacancy's neighbours, and bonds only to O111. That charge's energies and levels are those of the open vacancy with the passivant beside it. In HSE06's charge +2 the passivant has left the vacancy's neighbours, and bonds only to O111. That charge's energies and levels are those of the open vacancy with the passivant beside it. In HSE06's charge −1 the passivant has left the defect's own atoms, and bonds to Si134.", "HSE06": 3.67, "HISS": 4.32, "TASK": 3.42, "r²SCAN": 2.9}], "agreement": {"margin": 0.05, "HISS against HSE06": {"on_each_member's_sign": {"agree": 2, "disagree": 0}, "on_each_pair's_order": {"agree": 1, "disagree": 0}, "mean_difference": 0.675, "mean_absolute_difference_as_percent_of_the_mean_size": 17.4, "mean_absolute_difference_in_changes_between_members_as_percent_of_their_mean_size": 12.2}, "TASK against HSE06": {"on_each_member's_sign": {"agree": 2, "disagree": 0}, "on_each_pair's_order": {"agree": 1, "disagree": 0}, "mean_difference": -0.325, "mean_absolute_difference_as_percent_of_the_mean_size": 8.4, "mean_absolute_difference_in_changes_between_members_as_percent_of_their_mean_size": 36.6}, "r²SCAN against HSE06": {"on_each_member's_sign": {"agree": 2, "disagree": 0}, "on_each_pair's_order": {"agree": 1, "disagree": 0}, "mean_difference": -0.77, "mean_absolute_difference_as_percent_of_the_mean_size": 19.9, "mean_absolute_difference_in_changes_between_members_as_percent_of_their_mean_size": 0.0}}}, {"quantity": "the level 0/−1 with the passivant, in eV over the valence edge of amorphous HfO₂", "methods_and_checks": ["Plane-wave PAW DFT, with waves that fade out about a cutoff of 510 eV and end at 561, the one k-point (¼, ¼, ¼) and 0.01 eV of Gaussian smearing. The meta-GGA r²SCAN and the screened hybrid HSE06 each relaxed all the atoms, at a fixed lattice. The learned potential PET-MAD proposed the forms. Each defect is in its lowest held charge, and a group such as OH is whole unless a note says otherwise. A layer's band edges are calculated apart, in the same functional on a k-mesh, and lined up by the potential at its inner atoms. They are the bulk material's, and lack a thin layer's confinement, though a monolayer's are those of the lone sheet. A crystal's have r²SCAN's shift from spin–orbit coupling, which nothing else has, and a glass's lie in the tails of its bands. Against 10 measured activation energies of H₂'s reaction with dangling bonds and of the H's loss, with zero-point terms, HSE06 was 0.35 eV off on average (16% of their size). That missed our marks, but beat predicting no change between like cases. The others' mean misses were: HISS 0.36 eV (17%), r²SCAN 0.39 eV (18%). At the Si and Ge of a channel, its barriers counted from H₂ in the gas were on average 0.33 eV too low (21%), and its energies to free an H atom 0.48 eV too high (18%). Some of the measured barriers count from H₂ dissolved in the oxide, which could move that first error by 0.1 eV (6%) either way. Those are all in Si, SiGe, SiC or SiO₂, and no other material's, passivant's or step's energy was checked. r²SCAN's anharmonic X–H stretches were on average 2.6% from 12 measured ones, some of them on free surfaces. That failed our check, as it did no better between like cases than predicting no change. Against 10 measured levels of dangling bonds at Si and SiC under SiO₂, HSE06 was 0.58 eV off on average (28% of the gap). That failed our check, as it did no better between like cases than predicting no change. On Si its +1/0 levels were on average 0.31 eV too low (28%), and its 0/−1 levels 0.13 eV too high (12%). On SiC those of a C adatom over a second-layer C, which may not be the measured centre, were 2.01 eV too high (62%). Against 46 measured levels of main-group defects in bulk crystals, placed in the middle of such stacks' channels, HSE06 gave a value for 43, and was 0.13 eV off on average (7% of the gap). That missed our marks, but beat predicting no change between like cases. Against 24 measured levels of transition metals placed likewise, HSE06 was 0.18 eV off on average (13% of the gap). That passed our check. Against 9 measured levels in insulators, which are less surely assigned, HSE06 gave a value for 7, and was 0.54 eV off on average (8% of the insulator's calculated gap), mostly too low. That missed our marks, but beat predicting no change between like cases. Against 36 measured valence offsets at insulators, HSE06 was 0.73 eV off on average (36% of their size), mostly too low. That missed our marks, but beat predicting no change between like cases. HSE06's isotropic hyperfine couplings were a median of 22% from 9 measured ones. That missed our marks, but beat predicting no change between like cases. For amorphous HfO₂ on amorphous SiO₂, the HSE06 barrier for holes from amorphous HfO₂ into amorphous SiO₂, as a mean over its interfaces, is 0.37 eV (36%) under the median of 2 laboratories' measurements."], "members": [{"member": "F", "note": "In HSE06 these two charges are never the lowest together.", "HSE06": 3.63, "HISS": 4.37, "TASK": 3.16, "r²SCAN": 2.94}, {"member": "H", "note": "In HSE06 these two charges are never the lowest together. In HSE06's charge +3 the passivant has left the vacancy's neighbours, and bonds only to O111. That charge's energies and levels are those of the open vacancy with the passivant beside it. In HSE06's charge +2 the passivant has left the vacancy's neighbours, and bonds only to O111. That charge's energies and levels are those of the open vacancy with the passivant beside it. In HSE06's charge −1 the passivant has left the defect's own atoms, and bonds to Si134.", "HSE06": 2.93, "HISS": 3.59, "TASK": 2.53, "r²SCAN": 2.23}], "agreement": {"margin": 0.05, "HISS against HSE06": {"on_each_member's_sign": {"agree": 2, "disagree": 0}, "on_each_pair's_order": {"agree": 1, "disagree": 0}, "mean_difference": 0.7, "mean_absolute_difference_as_percent_of_the_mean_size": 21.3, "mean_absolute_difference_in_changes_between_members_as_percent_of_their_mean_size": 11.4}, "TASK against HSE06": {"on_each_member's_sign": {"agree": 2, "disagree": 0}, "on_each_pair's_order": {"agree": 1, "disagree": 0}, "mean_difference": -0.435, "mean_absolute_difference_as_percent_of_the_mean_size": 13.3, "mean_absolute_difference_in_changes_between_members_as_percent_of_their_mean_size": 10.0}, "r²SCAN against HSE06": {"on_each_member's_sign": {"agree": 2, "disagree": 0}, "on_each_pair's_order": {"agree": 1, "disagree": 0}, "mean_difference": -0.695, "mean_absolute_difference_as_percent_of_the_mean_size": 21.2, "mean_absolute_difference_in_changes_between_members_as_percent_of_their_mean_size": 1.4}}}]}